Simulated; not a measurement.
{"formula": "Fe2As", "space_group": "P4/nmm", "property": "magnetic ground state among collinear orders", "method": {"name": "r²SCAN", "program": "dft", "known_error": "On metals of V to Ni other than oxides and halides in our tests, it told rightly whether a magnet has a net moment or is an antiferromagnet in 82 of 96, made strong magnets' net moments 14% too large on average, and gave moments to 13 of 22 that have no magnetic order."}, "notes": ["The moments are spins alone, and a site's is that within a sphere whose radius is about 0.4 of its atom's shortest bond.", "A label such as Fe1 counts that element's sites, in the structure's order.", "r²SCAN puts the magnetic metals Cr, Fe and Co too low in energy beside many of their compounds, so one that has been made can seem unstable, most of all where that element is among its competing phases.", "r²SCAN can give a metal moments that are too large, or that the real one lacks, and can choose the wrong order."], "caution": "Some of these results are doubtful; see the notes after them.", "structure": {"origin_choice": 2, "cell": {"a": 3.83, "c": 5.72}, "sites": [["Fe", "2a", 0.75, 0.25, 0], ["Fe", "2c", 0.25, 0.25, 0.2792], ["As", "2c", 0.25, 0.25, 0.7185]], "relaxed_in": "r²SCAN", "starting_structure": "a measured one from the Crystallography Open Database"}, "values": {"magnetic_order": "antiferromagnetic", "kind_of_order_is_decided_in_this_method": true, "net_moment_μB_per_formula_unit": 0.0, "site_moments_μB": {"Fe1": [2.6, -2.6], "Fe2": [2.94, -2.94]}, "list_of_orders": [{"order": "the ground state's order (spins opposed in none of the Fe1–Fe2 pairs at 2.50 Å, none of the Fe1–Fe1 pairs at 2.69 Å and all of the Fe2–Fe2 pairs at 3.71 Å)", "energy_meV_per_magnetic_atom": -4.3}, {"order": "parallel spins", "energy_meV_per_magnetic_atom": 0}, {"order": "spins opposed in 1/4 of the Fe1–Fe2 pairs at 2.50 Å, 1/4 of the Fe1–Fe1 pairs at 2.69 Å and half of the Fe2–Fe2 pairs at 3.71 Å", "energy_meV_per_magnetic_atom": 56}, {"order": "spins opposed in all of the Fe1–Fe2 pairs at 2.50 Å, none of the Fe1–Fe1 pairs at 2.69 Å and all of the Fe2–Fe2 pairs at 3.71 Å", "energy_meV_per_magnetic_atom": 289}]}, "measured": ["The measured magnetic order is antiferromagnetic, with k = (0, 0, 1/2), by electron diffraction, on a single crystal (Nguyen et al., arXiv:2211.10423, 2022).", "The measured ordered moment of its Fe atoms is 2.05 μB, on the Fe site with the larger moment (quoted by Griffin and Spaldin, arXiv:1108.2963, 2011).", "A real order can be non-collinear, or repeat over a longer distance than any of the few arrangements that are calculated.", "An ordered moment that is measured by neutrons includes the orbital part, and in an antiferromagnet is lowered by zero-point fluctuations of the spins, while a calculated one is the spin within a sphere."], "ground_state": {"method": "r²SCAN", "program": "dft", "energy_above_hull_meV_per_atom": 42}, "notes_on_the_results": {"notes": ["By their coarse meshes of k-points, the list's energies can be several meV off.", "Its volume ends 7% larger than in the measured structure from which it began, which is beyond the usual error.", "Learned potentials relaxed some other structures of this formula and put them higher, and DFT didn't calculate them, so one may still be lower.", "Spins are parallel out to 2.71 Å, and opposed in all of the Fe2–Fe2 pairs at 3.70 Å and in none of the Fe1–Fe1 pairs at 3.83 Å. The spins form (001) layers 1.6 to 2.5 Å apart, three up and three down.", "This is the lowest state found from 16 collinear starts. The list's distances and energies, per Fe, are from rougher runs with fewer k-points, on the structure relaxed from parallel spins. With the two compared states relaxed and with the full k-points, this state lies 4.5 meV per Fe below parallel spins. The list leaves out further states, from +60 up."]}}